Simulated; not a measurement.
{"material": "TiCu₂Al on 6H-SiC(0001)", "family": "contacts to silicon carbide", "design": {"semiconductor": "6H-SiC", "face": "(0001)", "contact": "TiCu2Al"}, "name": "TiCu₂Al on 6H-SiC(0001)", "semiconductor": "6H-SiC", "semiconductor_face": "(0001)", "contact": "TiCu2Al", "contact_structure": "relaxed from COD 1541231", "contact_space_group": "Fm-3m", "spin": "none, so any magnetic order is left out", "terminating_element": null, "segregated_element": null, "method": "Periodic cells of alternating semiconductor and contact, each with two interfaces and its own orientation of the contact, which takes the strain. The learned potential PET-MAD chose each cell's endings and arrangement. Our DFT code then relaxed all but the semiconductor's middle in r²SCAN (PAW, 480 eV). A barrier joins r²SCAN's Fermi level to the bulk's HSE06 band edges through the electrostatic potential in that middle, with spin–orbit coupling in the valence edge. It is the named face's, and the interface energy is the mean of that face's and the opposite one's. The interface energy is against the bulk semiconductor and the strained contact, whose strain energy is the learned potential's, at the chemical potentials given, which are in the middle of any range that is left free, and against the pure element for any added atoms. That with no reservoir has each cell at the potentials that favour it least, of those that the two crystals allow. A relaxation has settled once its forces are under 0.12 eV/Å and the next step promises under 0.03 eV, or once they are under 0.35 eV/Å and two steps have gained under 0.03 eV.", "check_against_measurements": {"summary": "This method failed its comparison with measurements on such contacts. Against 8 published barriers of cleanly laid or reacted contacts on bare 6H-SiC, it was 0.39 eV off (root mean square), and 0.18 eV too high on average. Seven more, on oxygen-covered 3C-SiC, were 0.71 eV too low. Over all 15, the difference between two contacts was 0.51 eV off, which is worse than the 0.41 eV of predicting none, and had the right sign in only 12 of 23 pairs that differ by 0.2 eV or more. Most compounds, and interface energies, are unchecked. The calculated gaps are 0.11 to 0.14 eV under the measured ones in Hara's thesis (Kyoto University). So these values are this method's, and aren't known to be a real contact's.", "properties": {}}, "notes": ["with one cell, the barrier is that of the arrangement found, and another search could give a different one", "on this polar face the barrier is rough, as the potential's slope in the semiconductor's middle is followed in a straight line to the face", "every interface is clean and at 0 K; the search lets the outer 3 to 4 Å of each crystal mix, which for a reactive metal can take up most or all of the contact, as that may be only 11 Å thick", "the search is short and can miss the lowest arrangement, and the barriers have no image lowering or band bending", "the k-mesh is shifted to leave out the zone's centre, so states at a band's very edge aren't sampled; a negative barrier means that the Fermi level lies in the band, and its size is rough", "VASP supplied the band edges' small steps from the k-mesh to the true extrema, and the spin–orbit shift", "the search could add or remove outer atoms, so the element that meets the contact needn't be the one that usually ends this face"], "electron_barrier_eV": 1.04, "hole_barrier_eV": 1.87, "hse06_band_gap_eV": 2.91, "interface_energy_J_per_m2": 2.0, "interface_energy_with_no_reservoir_J_per_m2": 2.26, "values_are": "means over the cells", "cells_without_a_result": 0, "barrier_standard_error_eV": 0.27, "barrier_standard_error_is": "from the 0.27 eV by which such a contact's cells usually scatter", "chemical_potentials_against_the_elements_eV": {"Si": -0.36, "C": -0.36, "Ti": -0.46, "Cu": -0.23, "Al": -0.46}, "cells": [{"contact_face": "(111)", "contact_strains_percent": [-3.8, -3.8], "area_angstrom2": 57.4, "formula": "C63Al16Cu32Si63Ti18", "electron_barrier_eV": 1.04, "hole_barrier_eV": 1.87, "interface_energy_J_per_m2": 2.0, "rough_electron_barrier_at_the_opposite_face_eV": 1.27, "k_mesh": [4, 4, 1], "largest_force_eV_per_angstrom": 0.094, "relaxation_settled": true, "thickest_mixed_layer_angstrom": 0.0, "contact_atoms": 66, "contact_atoms_over_3.6_angstrom_from_the_semiconductors": 48, "structure_from_the_learned_potential": {"lattice_angstrom": [[-1.538, 7.993, 0.0], [-6.153, -5.329, 0.0], [0.001, -4.437, 37.976]], "species": ["Cu", "Cu", "Cu", "Cu", "Al", "Al", "Al", "Al", "Cu", "Cu", "Cu", "Cu", "Ti", "Ti", "Ti", "C", "C", "C", "C", "C", "C", "C", "Si", "Si", "Si", "Si", "Si", "Si", "Si", "C", "C", "C", "C", "C", "C", "C", "Si", "Si", "Si", "Si", "Si", "Si", "Si", "C", "C", "C", "C", "C", "C", "C", "Si", "Si", "Si", "Si", "Si", "Si", "Si", "C", "C", "C", "C", "C", "C", "C", "Si", "Si", "Si", "Si", "Si", "Si", "Si", "C", "C", "C", "C", "C", "C", "C", "Si", "Si", "Si", "Si", "Si", "Si", "Si", "C", "C", "C", "C", "C", "C", "C", "Si", "Si", "Si", "Si", "Si", "Si", "Si", "C", "C", "C", "C", "C", "C", "C", "Si", "Si", "Si", "Si", "Si", "Si", "Si", "C", "C", "C", "C", "C", "C", "C", "Si", "Si", "Si", "Si", "Si", "Si", "Si", "C", "C", "C", "C", "C", "C", "C", "Si", "Si", "Si", "Si", "Si", "Si", "Si", "Ti", "Ti", "Ti", "Cu", "Cu", "Cu", "Cu", "Al", "Al", "Al", "Al", "Cu", "Cu", "Cu", "Cu", "Ti", "Ti", "Ti", "Ti", "Cu", "Cu", "Cu", "Cu", "Al", "Al", "Al", "Al", "Cu", "Cu", "Cu", "Cu", "Ti", "Ti", "Ti", "Ti", "Cu", "Cu", "Cu", "Cu", "Al", "Al", "Al", "Al", "Cu", "Cu", "Cu", "Cu", "Ti", "Ti", "Ti", "Ti"], "cartesian_positions_angstrom": [[-1.49, 1.759, -14.446], [-5.42, 3.07, -14.456], [-2.317, 5.818, -14.444], [-4.619, -0.89, -14.299], [-3.076, 3.551, -13.835], [-6.227, 0.919, -13.58], [-5.374, -3.19, -13.585], [-2.247, -0.398, -13.583], [-1.542, 7.992, -12.519], [-3.595, -2.027, -12.341], [-6.122, -1.212, -12.345], [-4.145, 0.568, -12.341], [-1.722, 2.354, -11.903], [-4.794, 2.971, -11.905], [-2.732, 5.322, -11.898], [-3.078, 3.551, -10.445], [-3.04, -1.805, -10.406], [-6.196, -1.797, -10.407], [-4.61, 0.932, -10.406], [-1.591, 6.206, -10.37], [-1.523, 0.936, -10.368], [-6.12, 3.51, -10.37], [-4.616, -0.891, -9.866], [-6.097, -3.567, -9.779], [-1.557, -0.832, -9.779], [-6.195, 1.729, -9.78], [-4.618, 4.461, -9.713], [-1.518, 4.43, -9.713], [-3.097, 1.762, -9.711], [-4.615, -0.889, -7.925], [-6.144, -3.55, -7.874], [-1.547, -0.882, -7.873], [-6.156, 1.765, -7.874], [-4.609, 4.436, -7.845], [-3.078, 1.784, -7.844], [-1.547, 4.436, -7.845], [-4.617, -2.652, -7.246], [-6.143, -0.007, -7.246], [-3.088, -0.008, -7.245], [-6.154, -5.33, -7.241], [-3.077, 5.339, -7.226], [-4.627, 2.659, -7.226], [-1.53, 2.656, -7.226], [-4.616, -2.66, -5.35], [-6.151, -0.003, -5.351], [-3.083, -0.002, -5.35], [-4.619, 2.664, -5.34], [-0.001, -0.0, -5.347], [-1.538, 2.662, -5.34], [-3.077, 5.331, -5.34], [-6.152, -3.553, -4.719], [-1.536, 4.441, -4.719], [-4.616, -0.889, -4.718], [-6.156, 1.774, -4.719], [-1.54, -0.886, -4.719], [-3.078, 1.774, -4.719], [-4.617, 4.443, -4.719], [-6.153, -3.553, -2.831], [-1.538, 4.441, -2.831], [-4.615, -0.888, -2.831], [-6.153, 1.776, -2.831], [-1.538, -0.888, -2.831], [-3.077, 1.776, -2.831], [-4.615, 4.441, -2.831], [-1.538, 0.888, -2.204], [-3.077, 3.553, -2.204], [-6.153, -1.776, -2.204], [-1.538, 6.217, -2.204], [-3.077, -1.776, -2.204], [-4.615, 0.888, -2.204], [-6.153, 3.553, -2.204], [-1.538, 0.888, -0.317], [-3.077, 3.553, -0.317], [-6.153, -1.776, -0.317], [-1.538, 6.217, -0.317], [-3.077, -1.776, -0.317], [-4.615, 0.888, -0.317], [-6.153, 3.553, -0.317], [-4.615, -2.664, 0.314], [-6.153, 0.0, 0.314], [-3.077, 0.0, 0.314], [-4.615, 2.664, 0.314], [0.0, 0.0, 0.314], [-1.538, 2.664, 0.314], [-3.077, 5.329, 0.314], [-4.615, -2.664, 2.206], [-6.153, 0.0, 2.206], [-3.077, 0.0, 2.206], [-4.615, 2.664, 2.206], [0.0, 0.0, 2.206], [-1.538, 2.664, 2.206], [-3.077, 5.329, 2.206], [-1.538, 0.888, 2.831], [-3.077, 3.553, 2.831], [-6.153, -1.776, 2.831], [-1.538, 6.217, 2.831], [-3.077, -1.776, 2.831], [-4.615, 0.888, 2.831], [-6.153, 3.553, 2.831], [-1.535, 0.895, 4.722], [-3.078, 3.552, 4.72], [-6.15, -1.781, 4.722], [-1.537, 6.217, 4.72], [-3.076, -1.774, 4.72], [-4.615, 0.889, 4.73], [-6.16, 3.553, 4.722], [-6.153, -3.552, 5.365], [-1.534, 4.435, 5.337], [-4.615, -0.892, 5.351], [-6.157, 1.779, 5.351], [-1.536, -0.88, 5.337], [-3.073, 1.778, 5.352], [-4.622, 4.44, 5.337], [-4.624, 4.437, 7.22], [-1.539, -0.876, 7.22], [-1.53, 4.438, 7.22], [-6.161, 1.786, 7.247], [-3.066, 1.78, 7.247], [-4.619, -0.898, 7.247], [-6.154, -3.551, 7.284], [-3.077, 5.33, 7.79], [-4.609, 2.663, 7.862], [-3.083, -0.003, 7.862], [-6.154, 0.009, 7.863], [-4.6, -2.67, 7.895], [-1.541, 2.683, 7.896], [-1.551, 7.985, 7.895], [-3.08, 5.331, 9.629], [-4.58, 2.653, 9.748], [-3.108, -0.024, 9.75], [-6.163, 0.04, 9.749], [-4.584, -2.682, 9.825], [-1.542, 2.705, 9.826], [-0.035, -0.019, 9.826], [-6.155, -3.552, 10.374], [-1.617, -0.966, 10.379], [-4.51, 4.414, 10.383], [-1.569, 4.55, 10.382], [-3.07, 1.733, 10.434], [-4.66, -0.872, 10.435], [-6.119, 1.806, 10.435], [-0.392, 0.047, 12.351], [-4.459, -3.028, 12.354], [-1.301, 2.985, 12.35], [-3.078, 5.33, 12.366], [-3.102, 1.217, 12.692], [-5.094, -0.588, 12.695], [-5.659, 2.035, 12.694], [-3.846, 3.282, 13.785], [-2.932, -0.974, 13.788], [-7.071, 0.367, 13.795], [-6.154, -3.551, 14.248], [-4.612, 0.888, 14.62], [-0.748, -0.498, 14.878], [-1.604, 3.562, 14.866], [-3.809, -3.054, 14.88], [-6.107, 2.652, 15.491], [-3.076, 5.329, 15.631], [-5.401, -1.284, 15.5], [-2.34, 1.305, 15.503], [-3.081, -0.908, 16.51], [-6.151, -3.554, 16.688], [-3.831, 3.118, 16.53], [-6.94, 0.463, 16.534], [-3.828, -3.102, 17.44], [-0.782, -0.457, 17.439], [-4.612, 0.888, 17.327], [-1.547, 3.569, 17.419], [-6.156, 2.669, 18.132], [-3.066, 5.319, 18.291], [-5.399, -1.337, 18.161], [-2.296, 1.35, 18.165], [-6.881, 0.476, 19.156], [-3.881, 3.072, 19.156], [-6.133, -3.571, 19.199], [-3.099, -0.862, 19.127], [-3.823, -3.102, 20.164], [-0.779, -0.462, 20.159], [-4.612, 0.884, 20.194], [-1.552, 3.568, 20.051], [-6.155, 2.667, 20.977], [-3.067, 5.32, 20.924], [-5.397, -1.338, 20.9], [-2.297, 1.345, 20.904], [-6.926, 0.438, 21.768], [-3.835, 3.1, 21.766], [-6.146, -3.542, 21.791], [-3.077, -0.887, 21.657], [-1.539, 3.552, 22.693], [-4.636, 0.896, 22.818], [-0.753, -0.429, 22.806], [-3.834, -3.131, 22.812]]}, "structure_relaxed_in_r2scan": {"lattice_angstrom": [[-1.538, 7.993, 0.0], [-6.153, -5.329, 0.0], [-0.006, -4.431, 38.016]], "species": ["Cu", "Cu", "Cu", "Cu", "Al", "Al", "Al", "Al", "Cu", "Cu", "Cu", "Cu", "Ti", "Ti", "Ti", "C", "C", "C", "C", "C", "C", "C", "Si", "Si", "Si", "Si", "Si", "Si", "Si", "C", "C", "C", "C", "C", "C", "C", "Si", "Si", "Si", "Si", "Si", "Si", "Si", "C", "C", "C", "C", "C", "C", "C", "Si", "Si", "Si", "Si", "Si", "Si", "Si", "C", "C", "C", "C", "C", "C", "C", "Si", "Si", "Si", "Si", "Si", "Si", "Si", "C", "C", "C", "C", "C", "C", "C", "Si", "Si", "Si", "Si", "Si", "Si", "Si", "C", "C", "C", "C", "C", "C", "C", "Si", "Si", "Si", "Si", "Si", "Si", "Si", "C", "C", "C", "C", "C", "C", "C", "Si", "Si", "Si", "Si", "Si", "Si", "Si", "C", "C", "C", "C", "C", "C", "C", "Si", "Si", "Si", "Si", "Si", "Si", "Si", "C", "C", "C", "C", "C", "C", "C", "Si", "Si", "Si", "Si", "Si", "Si", "Si", "Ti", "Ti", "Ti", "Cu", "Cu", "Cu", "Cu", "Al", "Al", "Al", "Al", "Cu", "Cu", "Cu", "Cu", "Ti", "Ti", "Ti", "Ti", "Cu", "Cu", "Cu", "Cu", "Al", "Al", "Al", "Al", "Cu", "Cu", "Cu", "Cu", "Ti", "Ti", "Ti", "Ti", "Cu", "Cu", "Cu", "Cu", "Al", "Al", "Al", "Al", "Cu", "Cu", "Cu", "Cu", "Ti", "Ti", "Ti", "Ti"], "cartesian_positions_angstrom": [[-1.492, 1.739, -14.355], [-5.409, 3.056, -14.446], [-2.29, 5.799, -14.425], [-4.622, -0.892, -14.315], [-3.066, 3.533, -13.828], [-6.212, 0.917, -13.583], [-5.364, -3.192, -13.59], [-2.253, -0.438, -13.61], [-1.561, 7.989, -12.561], [-3.588, -2.031, -12.348], [-6.117, -1.209, -12.355], [-4.131, 0.589, -12.361], [-1.7, 2.412, -11.835], [-4.788, 2.975, -11.891], [-2.765, 5.31, -11.875], [-3.078, 3.554, -10.412], [-3.05, -1.8, -10.389], [-6.193, -1.791, -10.395], [-4.612, 0.922, -10.398], [-1.584, 6.219, -10.371], [-1.52, 0.922, -10.374], [-6.129, 3.516, -10.363], [-4.617, -0.889, -9.865], [-6.098, -3.564, -9.775], [-1.559, -0.842, -9.775], [-6.188, 1.734, -9.782], [-4.626, 4.47, -9.719], [-1.507, 4.443, -9.72], [-3.106, 1.749, -9.724], [-4.618, -0.888, -7.915], [-6.146, -3.549, -7.871], [-1.548, -0.881, -7.87], [-6.157, 1.766, -7.873], [-4.61, 4.434, -7.846], [-3.075, 1.784, -7.85], [-1.549, 4.44, -7.847], [-4.617, -2.654, -7.248], [-6.145, -0.004, -7.248], [-3.088, -0.007, -7.248], [-6.154, -5.33, -7.246], [-3.079, 5.34, -7.231], [-4.625, 2.658, -7.233], [-1.532, 2.66, -7.234], [-4.614, -2.661, -5.348], [-6.152, -0.004, -5.347], [-3.082, 0.0, -5.348], [-4.618, 2.663, -5.34], [-0.0, -0.0, -5.346], [-1.537, 2.662, -5.34], [-3.077, 5.332, -5.339], [-6.151, -3.553, -4.722], [-1.538, 4.44, -4.721], [-4.616, -0.888, -4.72], [-6.155, 1.774, -4.722], [-1.54, -0.885, -4.722], [-3.078, 1.775, -4.721], [-4.616, 4.442, -4.721], [-6.153, -3.553, -2.831], [-1.538, 4.441, -2.831], [-4.615, -0.888, -2.831], [-6.153, 1.776, -2.831], [-1.538, -0.888, -2.831], [-3.077, 1.776, -2.831], [-4.615, 4.441, -2.831], [-1.538, 0.888, -2.204], [-3.077, 3.553, -2.204], [-6.153, -1.776, -2.204], [-1.538, 6.217, -2.204], [-3.077, -1.776, -2.204], [-4.615, 0.888, -2.204], [-6.153, 3.553, -2.204], [-1.538, 0.888, -0.317], [-3.077, 3.553, -0.317], [-6.153, -1.776, -0.317], [-1.538, 6.217, -0.317], [-3.077, -1.776, -0.317], [-4.615, 0.888, -0.317], [-6.153, 3.553, -0.317], [-4.615, -2.664, 0.314], [-6.153, 0.0, 0.314], [-3.077, 0.0, 0.314], [-4.615, 2.664, 0.314], [0.0, 0.0, 0.314], [-1.538, 2.664, 0.314], [-3.077, 5.329, 0.314], [-4.615, -2.664, 2.206], [-6.153, 0.0, 2.206], [-3.077, 0.0, 2.206], [-4.615, 2.664, 2.206], [0.0, 0.0, 2.206], [-1.538, 2.664, 2.206], [-3.077, 5.329, 2.206], [-1.538, 0.888, 2.831], [-3.077, 3.553, 2.831], [-6.153, -1.776, 2.831], [-1.538, 6.217, 2.831], [-3.077, -1.776, 2.831], [-4.615, 0.888, 2.831], [-6.153, 3.553, 2.831], [-1.536, 0.894, 4.718], [-3.078, 3.552, 4.717], [-6.15, -1.781, 4.718], [-1.538, 6.217, 4.717], [-3.077, -1.775, 4.717], [-4.616, 0.888, 4.729], [-6.16, 3.552, 4.718], [-6.154, -3.552, 5.36], [-1.534, 4.436, 5.334], [-4.616, -0.893, 5.351], [-6.158, 1.78, 5.351], [-1.537, -0.881, 5.335], [-3.072, 1.778, 5.35], [-4.622, 4.439, 5.334], [-4.624, 4.436, 7.214], [-1.54, -0.877, 7.214], [-1.53, 4.437, 7.214], [-6.16, 1.785, 7.244], [-3.067, 1.777, 7.243], [-4.62, -0.897, 7.244], [-6.154, -3.552, 7.276], [-3.077, 5.33, 7.786], [-4.607, 2.663, 7.864], [-3.084, -0.006, 7.866], [-6.156, 0.009, 7.866], [-4.601, -2.672, 7.892], [-1.541, 2.681, 7.892], [-1.552, 7.984, 7.893], [-3.076, 5.33, 9.631], [-4.58, 2.655, 9.744], [-3.103, -0.025, 9.749], [-6.161, 0.036, 9.747], [-4.581, -2.683, 9.819], [-1.542, 2.704, 9.818], [-0.034, -0.021, 9.82], [-6.154, -3.552, 10.364], [-1.622, -0.965, 10.381], [-4.504, 4.406, 10.377], [-1.562, 4.555, 10.378], [-3.077, 1.733, 10.444], [-4.656, -0.868, 10.45], [-6.114, 1.802, 10.444], [-0.292, 0.027, 12.301], [-4.491, -2.948, 12.29], [-1.369, 2.915, 12.293], [-3.068, 5.329, 12.432], [-3.096, 1.2, 12.689], [-5.112, -0.59, 12.698], [-5.631, 2.046, 12.688], [-3.838, 3.269, 13.82], [-2.946, -0.969, 13.805], [-7.054, 0.384, 13.822], [-6.157, -3.543, 14.236], [-4.605, 0.888, 14.634], [-0.754, -0.48, 14.839], [-1.591, 3.566, 14.836], [-3.817, -3.054, 14.844], [-6.118, 2.662, 15.491], [-3.076, 5.338, 15.619], [-5.388, -1.286, 15.513], [-2.336, 1.326, 15.516], [-3.086, -0.893, 16.514], [-6.148, -3.54, 16.7], [-3.823, 3.121, 16.547], [-6.933, 0.476, 16.538], [-3.819, -3.095, 17.434], [-0.791, -0.459, 17.431], [-4.612, 0.887, 17.341], [-1.546, 3.583, 17.425], [-6.168, 2.678, 18.097], [-3.068, 5.32, 18.307], [-5.399, -1.355, 18.163], [-2.293, 1.359, 18.148], [-6.858, 0.49, 19.169], [-3.9, 3.05, 19.168], [-6.137, -3.585, 19.209], [-3.107, -0.839, 19.148], [-3.819, -3.088, 20.164], [-0.78, -0.478, 20.18], [-4.611, 0.883, 20.265], [-1.555, 3.572, 20.071], [-6.162, 2.675, 20.996], [-3.07, 5.31, 20.954], [-5.406, -1.352, 20.924], [-2.284, 1.342, 20.929], [-6.924, 0.44, 21.775], [-3.843, 3.074, 21.776], [-6.15, -3.55, 21.836], [-3.089, -0.893, 21.67], [-1.55, 3.561, 22.719], [-4.623, 0.881, 22.851], [-0.766, -0.458, 22.816], [-3.824, -3.13, 22.817]]}}], "notes_on_the_results": {"notes": ["the search could add or remove atoms at the chemical potentials given, as if from a reservoir, and the interface energy includes what that gained; had the two crystals been their only source, with pure elements left over, the same cells would give 2.26 J/m², or less if those elements reacted in turn"]}, "run_times": ["structure search with the learned potential PET-MAD (192 atoms): 1,288 s on 16 vCPUs (AMD EPYC).", "r²SCAN relaxation in our DFT code (192 atoms): 158 s on 16 vCPUs (AMD EPYC).", "r²SCAN single point in our DFT code (192 atoms): 1,730 s on 16 vCPUs (Intel Xeon)."]}